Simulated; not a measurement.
{"formula": "Zn2SiO4", "space_group": "Pnma", "property": "point defect", "of": {"defect": "interstitial H"}, "method": {"name": "r²SCAN supercell at one k-point, searched from several starting structures in PBEsol, corrected for its size, and set against HSE06's band edges", "program": "VASP 6.6.1, with our DFT code for the band edges and the permittivity, and pydefect 0.10.1 for the correction", "known_error": "Hydrogen's levels were 0.07 eV from measured ones on average in eight semiconductors, though in wide gaps it came out deep where a shallow state is also seen; formation energies were 0.5 eV off for Schottky and Frenkel pairs, nearly all in halides, and a like calculation of neutral oxygen vacancies was 0.8 eV off."}, "notes": ["Charges from +1 to −1 were calculated, in a supercell of 112 atoms whose images lie 12.1 Å apart. There, at one mean-value k-point, away from Γ, VASP relaxed twelve defect structures with PBEsol, and then, with r²SCAN, the best at each charge that the defect held. A relaxation stops, often at its first step in the second functional, once it is predicted to gain under 4 meV more in the first or 8 meV in the second, and that gain is counted. One that runs out of steps may have up to 50 meV left. The size correction (after Kumagai and Oba) uses a static permittivity of 6.2 to 6.8 by axis.", "Only its likeliest places were calculated, so a lower one may have been missed. Only the nearest neighbours are listed, so longer bonds may be left out. HSE06 often makes so wide a gap too narrow, by a few tenths of an eV or, in the widest, by over 2 eV, so levels may lie further from one edge or both than is given, and one just inside the true gap may be missed. The edges' error also passes into the formation energies of charged states, and of those with a shallow or localised carrier.", "The remaining notes are on the crystal's structure and ground state.", "The measured crystal that matches it was made under high pressure, and may be only metastable at normal pressure.", "A real form can lie above another if it is made at high pressure or temperature. DFT can also misrank two forms, as r²SCAN puts rutile above anatase, and hcp Co above bcc.", "The gap in r²SCAN is typically 20 to 30% too narrow, by our tests."], "caution": "The crystal's structure or ground state is in some doubt; see the notes after the results.", "structure": {"cell": {"a": 10.279, "b": 6.657, "c": 5.064}, "sites": [["Zn", "8d", 0.156, 0.0004, 0.1755], ["Si", "4c", 0.4079, 0.25, 0.1767], ["O", "4c", 0.0606, 0.25, 0.2383], ["O", "4c", 0.3878, 0.25, 0.8567], ["O", "8d", 0.1629, 0.5497, 0.795]], "relaxed_in": "r²SCAN", "starting_structure": "a measured one from the Crystallography Open Database"}, "values": {"host_band_gap_eV": 4.71, "stable_charges": [1, -1], "transition_levels": [{"charges": "+1/-1", "above_valence_band_eV": 4.34, "below_conduction_band_eV": 0.37}], "formation_energy_with_fermi_level_at_valence_band_top_eV": {"+1": -1.95, "-1": 6.72}, "formation_energy_with_fermi_level_in_mid_gap_eV": 0.4, "growth_for_these_energies": {"favours_the_defect": "most", "chemical_potentials_from_elements_at_0_K_eV": {"H": -0.71}, "in_equilibrium_with": ["H₂ gas at 1000 K and 1 bar"]}}, "ground_state": {"method": "r²SCAN", "program": "our DFT code", "energy_above_hull_meV_per_atom": 14, "magnetic_order": "none"}, "notes_on_the_results": {"notes": ["Aligned by the mean electrostatic potential, HSE06's valence-band top lies 0.92 eV below r²SCAN's, and its conduction-band bottom 0.41 eV above r²SCAN's, whose gap is 3.37 eV with the supercell's settings. Unless it is said below, a deep level stays put while those edges move, so its depth changes by that edge's shift.", "The level (+1/−1) takes more than one electron at once (negative U), and there the charge 0 lies 0.25 eV higher by a hydrogen-like estimate.", "At a charge of +1, it has 1 O at 1.00 Å. At a charge of −1, it has 1 Si at 1.65 Å and 1 Zn at 2.04 Å.", "H₂ is taken as no richer than at 1000 K and 1 bar, and all else is at 0 K. Steam and hydrogen's other gaseous compounds are counted only as solids at 0 K, so in a crystal that hydrogen reduces easily the true formation energy is higher. With the Fermi level less than 1.95 eV above the valence-band top its energy is below zero, so it would form until it had pushed the Fermi level back.", "The remaining notes are on the crystal's structure and ground state.", "The crystal lies 14 meV per atom above another structure of this formula, a measured one (COD 9007627) in space group R-3."]}, "run_times": {"this_property": ["Our DFT code, r²SCAN single point (28 atoms, 36 k-points): 15 s on 4 vCPUs (AMD EPYC).", "Our DFT code, HSE06 single point (28 atoms, 18 k-points): 49 s on 16 vCPUs (AMD EPYC).", "Our DFT code, r²SCAN single point with band energies (28 atoms, 64 k-points, bands at 4 k-points): 20 s on 4 vCPUs (AMD EPYC).", "Our DFT code, r²SCAN DFPT Γ-point phonons, permittivity and Born charges with their ground state (28 atoms, 36 k-points, further k-points of its own for the field's response): 82 s on 16 vCPUs (AMD EPYC).", "pydefect, finite-size charge corrections, 12 runs: 2 to 3 s each on 4 vCPUs (AMD EPYC), summing to 30 s.", "Its runs, timed or not, include those on the perfect crystal, and any on an element, but not those behind its hull of competing phases."]}}